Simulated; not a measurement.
{"formula": "BaSi2", "space_group": "Pnma", "property": "point defect", "of": {"defect": "Ga on Si's site", "site": ["Si", "4c", 0.4141, 0.25, 0.5897]}, "method": {"name": "DD-RSH-CAM supercell at one k-point, with the atoms held where r²SCAN left them after a search in PBEsol, and corrected for its size", "program": "VASP 6.6.1, with our DFT code for the band gap and the permittivities, and pydefect 0.10.1 for the correction", "known_error": "Four deep acceptors' levels were 0.4 to 1.2 eV deeper than measured."}, "notes": ["Only the nearest neighbours are listed, so longer bonds may be left out."], "caution": "Some of these results are doubtful; see the notes after them.", "values": {"host_band_gap_eV": 1.29, "stable_charges": null, "transition_levels": [{"charges": "+1/-1", "above_valence_band_eV": null, "below_conduction_band_eV": null}]}, "structure": {"cell": {"a": 9.019, "b": 6.762, "c": 11.604}, "sites": [["Ba", "4c", 0.0142, 0.25, 0.1922], ["Ba", "4c", 0.3418, 0.25, 0.9047], ["Si", "4c", 0.1981, 0.25, 0.4668], ["Si", "4c", 0.4141, 0.25, 0.5897], ["Si", "8d", 0.1948, 0.0733, 0.6446]], "relaxed_in": "r²SCAN", "starting_structure": "a measured one from the Crystallography Open Database"}, "ground_state": {"method": "r²SCAN", "program": "our DFT code", "energy_above_hull_meV_per_atom": 0, "magnetic_order": "none"}, "notes_on_the_results": {"notes": ["Charges from +3 to −1 were calculated, in a supercell of 48 atoms whose images lie 11.3 Å apart. There, at one mean-value k-point, away from Γ, VASP relaxed 19 defect structures with PBEsol, and then, with r²SCAN, the best at each charge that the defect held. A relaxation stops, often at its first step in the second functional, once it is predicted to gain under 4 meV more in the first or 8 meV in the second, and that gain is counted. One that runs out of steps may have up to 50 meV left. The size correction (after Kumagai and Oba) uses a static permittivity of 16.7 to 17.9 by axis. Of three sites it is on the one that is lowest at a charge of −1, by 0.11 and 0.13 eV in PBEsol. Its other charges were started only there, and on another site its levels may differ.", "VASP then ran DD-RSH-CAM on three of the defect's structures and on the perfect cell, with the atoms held. Those are the states that were stable in r²SCAN or might become so, and the hybrid hasn't tested any other charge. The valence-band top is the perfect cell's highest level, moved by r²SCAN's step from its k-point to the true top, and the gap of 1.3 eV is DD-RSH-CAM's by our DFT code. DD-RSH-CAM's share of exact exchange falls from 100% at short range to 10% at long range, which is the inverse of the crystal's electronic permittivity, and is half way between at 0.4 Å.", "As the Fermi level rises through the gap, the defect's charge seems to go from +1 to −1. (+1/−1) isn't settled: at a charge of 0, the search for a trapped hole found only one that is spread over many atoms, whose depth this method can't give. Whatever that state's energy, the charges +1 and −1 cross 0.48 eV above the valence-band top and 0.82 eV below the conduction-band bottom, so the acceptor level is at least that deep. The charge of +1 may not be stable at all, since the state at a charge of 0 may lie lower.", "Counting from the valence-band top, the study from r²SCAN's energies, in HSE06's gap of 1.3 eV, has (+1/−1) unsettled at 0.45 eV. Not all of that study's levels are settled.", "At a charge of −1, it has 3 Si at 2.53 to 2.60 Å, where Si had 3 Si at 2.40 Å. At a charge of +1, it has 4 Si at 2.55 to 3.07 Å, where Si had 3 Si at 2.40 Å (of which 1 Si is now 3.60 Å away), and lies 1.0 Å off the site.", "The remaining notes are on the crystal's structure and ground state.", "The crystal's relaxation moved far from the starting structure.", "At its size, the gap in r²SCAN is typically 20 to 40% too narrow, by our tests, and can be under half the real one."]}, "run_times": {"this_property": ["Our DFT code, r²SCAN DFPT permittivity and Born charges with their ground state (24 atoms, 36 k-points, further k-points of its own for the field's response): 77 s on 16 vCPUs (AMD EPYC).", "Our DFT code, RPA@r²SCAN dielectric matrix at one q-point with its ground state (24 atoms, 2 k-points, 2,952 empty bands, 100 eV screening cutoff): 4.4 min on 16 vCPUs (AMD EPYC).", "Our DFT code, DD-RSH-CAM single point (24 atoms, 18 k-points): 1.7 min on 32 vCPUs (AMD EPYC).", "Our DFT code, DD-RSH-CAM's screened stand-in single point with band energies (24 atoms, 18 k-points, bands at 2 k-points): 3.2 min on 32 vCPUs (AMD EPYC).", "Our DFT code, r²SCAN single point (24 atoms, 18 k-points): 18 s on 4 vCPUs (AMD EPYC).", "Our DFT code, HSE06 single point with band energies (24 atoms, 18 k-points, bands at 2 k-points): 2.4 min on 32 vCPUs (AMD EPYC).", "Our DFT code, r²SCAN single point with band energies (24 atoms, 32 k-points, bands at 4 k-points): 31 s on 4 vCPUs (AMD EPYC).", "Our DFT code, r²SCAN DFPT Γ-point phonons, permittivity and Born charges with their ground state (24 atoms, 36 k-points, further k-points of its own for the field's response): 2.4 min on 16 vCPUs (AMD EPYC).", "pydefect, finite-size charge corrections, 23 runs: 2 to 3 s each on 4 vCPUs, summing to 53 s.", "Its runs, timed or not, include those on the perfect crystal, and the semilocal search for the defect's structures."]}}